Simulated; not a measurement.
{"formula": "InVF3", "space_group": "Pm-3m", "property": "dielectric response", "method": {"name": "r²SCAN+U (U = 1 eV on V) finite displacements for the vibrations and the Born charges, by forces and Berry phases, and HSE06 perturbation theory for the electronic permittivity, at 0 K, in its magnetic order", "program": "dft", "known_error": "In our tests of this method on magnetic insulators in which HSE06 gave a value, most of them with a U, the electronic permittivity was typically 5% from the measured one (12 crystals, whose mean errors reached 10%), and the static one typically 7% (15, many measured at room temperature, whose mean errors reached 21%)."}, "notes": ["Perturbation theory here doesn't take r²SCAN with spin, so the electronic permittivity is HSE06's, on the same structure.", "The indices and the reflectance, at normal incidence, hold well below the gap and above the vibrations, and the polarisability is by Clausius and Mossotti's relation.", "Tensors have x along a and y in the plane of a and b, and a Born tensor is that of the atom at its site's listed position, with a row for each direction of the field.", "The listed frequencies are harmonic, at Γ and transverse, with each degenerate set given once. Stability away from Γ wasn't calculated.", "The remaining notes are on the crystal's structure and ground state.", "In our tests on five chlorides and bromides, the gap in r²SCAN with a U was up to 1.5 eV too narrow. We have tested no fluoride, whose gap may be several eV too narrow.", "r²SCAN+U can choose the wrong magnetic order, or give one to a crystal that really has none."], "caution": "Some of these results are doubtful; see the notes after them.", "structure": {"cell": {"a": 4.187}, "sites": [["In", "1a", 0, 0, 0], ["V", "1b", 0.5, 0.5, 0.5], ["F", "3c", 0, 0.5, 0.5]], "relaxed_in": "r²SCAN+U (U = 1 eV on V)", "starting_structure": "a calculated one from the Alexandria database"}, "values": {"static_permittivity": null, "electronic_permittivity": 3.55, "ionic_permittivity": null, "refractive_index": 1.88, "principal_refractive_indices": [1.884, 1.884, 1.884], "birefringence": 0.0, "reflectance_below_the_gap": 0.094, "electronic_polarisability_Å3_per_formula_unit": 8.05, "static_permittivity_tensor": null, "electronic_permittivity_tensor": [[3.55, 0, 0], [0, 3.55, 0], [0, 0, 3.55]], "born_charges_e": [{"site": "In", "mean": 2.17}, {"site": "V", "mean": 2.28}, {"site": "F", "mean": -1.48, "tensor": [[-1.72, 0, 0], [0, -1.36, 0], [0, 0, -1.36]]}], "infrared_active_frequencies_cm-1": [26, 173, 434], "permittivity_that_each_adds": null, "other_optical_frequencies_cm-1": [166], "highest_polar_longitudinal_frequency_cm-1": 499}, "ground_state": {"method": "r²SCAN+U", "program": "dft", "energy_above_hull_meV_per_atom": 61, "magnetic_order": "antiferromagnetic"}, "notes_on_the_results": {"notes": ["The static permittivity is too unsure to count as a result. It rests on a polar vibration so soft, at 26 cm⁻¹, that a small error in the forces would change it by more than a fifth. As calculated, the static permittivity would be 149. The polar vibrations' mean frequency, weighted by what each adds and taken over inverse squares, is only roughly 26 cm⁻¹.", "The lowest optical vibration's kinetic energy is 46% In, 41% F and 13% V, and the highest one's 71% F and 29% V.", "Where the gap without exact exchange is narrow or closed, as it is here, HSE06's electronic permittivity can be far off.", "The structure's symmetry forbids piezoelectricity.", "For comparison, the crystal was relaxed again and calculated wholly in PBEsol, with a U of 2.4 eV on V. Its volume there is 1.3% smaller. Its gap on the k-mesh is then 1.40 eV. That gives a mean electronic permittivity of 4.05 and no firm static one, with the lowest vibration at 39 cm⁻¹. That relaxation, and any run in PBEsol with phonons or Berry phases, count in this record's times, but not in its values."]}, "run_times": {"this_property": ["r²SCAN+U finite-difference Γ-point phonons with their ground state, 2 runs (10 atoms, spin-polarised): 27 s (6×6×6 k-mesh) and 43 s (9×9×9 k-mesh) on 16 vCPUs (AMD EPYC).", "r²SCAN+U single point with Berry-phase polarisation, 4 runs (10 atoms, 7×7×7 k-mesh, spin-polarised): 11 to 40 s each on 4 vCPUs (Intel Xeon), summing to 1.8 min.", "r²SCAN+U single point with Berry-phase polarisation (10 atoms, 7×7×7 k-mesh, spin-polarised): 13 s on 16 vCPUs (AMD EPYC).", "HSE06 single point (10 atoms, 4×4×4 k-mesh, spin-polarised): 22 s on 16 vCPUs (Intel Xeon).", "HSE06 DFPT permittivity and Born charges with their ground state (10 atoms, 4×4×4 k-mesh, further k-points of its own for the field's response, spin-polarised): 3.4 min on 32 vCPUs (Intel Xeon).", "PBEsol+U single point (10 atoms, 4×4×4 k-mesh, spin-polarised): 6 s on 4 vCPUs (AMD EPYC).", "PBEsol+U relaxation, 2 runs (10 atoms, spin-polarised): 11 s (4×4×4 k-mesh, 5 steps) and 11 s (7×7×7 k-mesh, 2 steps) on 4 vCPUs (AMD EPYC).", "PBEsol+U single point with band energies, 3 runs (10 atoms, 7×7×7 k-mesh, spin-polarised): from 8 s (bands at 12 k-points) to 11 s (bands at 33 k-points) on 4 vCPUs (AMD EPYC), summing to 29 s.", "PBEsol+U DFPT Γ-point phonons, permittivity and Born charges with their ground state (10 atoms, 6×6×6 k-mesh, further k-points of its own for the field's response, spin-polarised): 52 s on 16 vCPUs (Intel Xeon).", "Together these used 2.7 vCPU-hours."]}}